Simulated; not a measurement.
{"formula": "Rb2Ag2F7", "space_group": "P-1", "property": "band gap", "method": {"name": "HSE06, without phonons or spin–orbit coupling", "program": "dft", "known_error": "We have no test on such magnets, and in our tests on 44 magnetic insulators of 3d metals HSE06 missed the measured gap by 0.7 eV on average."}, "notes": ["Whether the gap is direct is judged in the zone of the magnetic cell, which is twice as large as the crystal's primitive cell and folds its bands.", "The remaining notes are on the crystal's structure and ground state.", "r²SCAN can choose the wrong magnetic order, or give one to a crystal that really has none."], "caution": "The crystal's structure or ground state is in some doubt; see the notes after the results.", "structure": {"cell": {"a": 5.705, "b": 5.456, "c": 7.585, "alpha": 87.67, "beta": 72.77, "gamma": 88.51}, "sites": [["Rb", "2i", 0.4032, 0.3053, 0.311], ["Ag", "2i", 0.073, 0.2977, 0.8255], ["F", "1a", 0, 0, 0], ["F", "2i", 0.1252, 0.5803, 0.6448], ["F", "2i", 0.2478, 0.5627, 0.0343], ["F", "2i", 0.3981, 0.1692, 0.6853]], "relaxed_in": "r²SCAN", "starting_structure": "a calculated one from the Alexandria database"}, "values": {"band_gap_eV": 1.21, "gap_type": "indirect, but nearly direct", "least_direct_gap_eV": 1.23, "sizes_of_the_largest_moments_within_atomic_spheres_μB": {"Ag": 0.29, "F": 0.1}}, "ground_state": {"method": "r²SCAN", "program": "dft", "energy_above_hull_meV_per_atom": 78, "band_gap_eV": 0.67, "magnetic_order": "antiferromagnetic", "kind_of_order_is_decided_in_this_method": false}, "notes_on_the_results": {"notes": ["The remaining notes are on the crystal's structure and ground state.", "The magnetic order is undecided, since the lowest states are too close to rank with confidence.", "The gap depends on the order: in r²SCAN and on the same k-points, another state, with a net moment of 1.0 μB per formula unit, has a gap that is 0.11 eV narrower."]}, "run_times": {"this_property": ["HSE06 single point with band energies (22 atoms, 18 k-points, bands at 10 k-points, spin-polarised): 3.2 min on 16 vCPUs (Intel Xeon)."]}}